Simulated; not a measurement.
{"formula": "Tl2Ti4O9", "space_group": "C2/m", "property": "effective masses", "method": {"name": "r²SCAN without spin–orbit coupling or phonons, as the bare bands' conductivity masses, averaged over each edge's carriers at 300 K", "program": "The DFT code and BoltzTraP2 26.3.1", "known_error": "We have no test on bands as narrow as its holes', whose masses depend strongly on the functional, and whose real carriers often hop as small polarons, while in our tests the electrons' masses of 12 semiconductors were 8% off HSE06's."}, "notes": ["A carrier's mass is the harmonic mean over directions.", "The distance to the next band is the least at one k-point, among the states within 0.1 eV of the edge.", "Spin–orbit coupling on its heavy atoms can change the masses markedly.", "Values are capped at 50 mₑ. A heavier mass is only rough, and the interpolation's noise can make it far too light.", "Coordinates of k are in the reciprocal axes of the conventional cell.", "The remaining notes are on the crystal's structure and ground state.", "In a wide-gap oxide of Ti, V, Nb, Ta, Mo or W, the gap in r²SCAN is typically 0 to 15% below the measured edge of absorption, by our tests."], "caution": "Some of these results are doubtful; see the notes after them.", "values": {"electron_mass_mₑ": 2.9, "electron_masses_by_direction_mₑ": {"along b": 0.98, "along c": "over 50", "normal to the bc plane": "over 50"}, "electron_density_of_states_mass_mₑ": 5.3, "effective_density_of_conduction_states_at_300_K_per_cm3": 3.1e+20, "conduction_bottom_at": "zone-boundary point k = (1, 0, 0)", "distance_to_the_next_conduction_band_eV": 0.06, "hole_mass_mₑ": 4.1, "hole_masses_by_direction_mₑ": {"along b": 1.6, "at 20° from the normal to the bc plane": 15, "at 20° from c": 36}, "hole_density_of_states_mass_mₑ": 5.7, "effective_density_of_valence_states_at_300_K_per_cm3": 3.4e+20, "valence_top_at": "near k = (0.96, 0.47, −0.45)", "distance_to_the_next_valence_band_eV": 0.08}, "structure": {"cell": {"a": 19.281, "b": 3.764, "c": 12.091, "beta": 106.79}, "sites": [["Tl", "4i", 0.0108, 0, 0.3211], ["Tl", "4i", 0.0836, 0, 0.086], ["Ti", "4i", 0.2545, 0, 0.8326], ["Ti", "4i", 0.2961, 0, 0.6033], ["Ti", "4i", 0.3349, 0, 0.377], ["Ti", "4i", 0.371, 0, 0.1376], ["O", "4i", 0.156, 0, 0.8561], ["O", "4i", 0.1948, 0, 0.6418], ["O", "4i", 0.2314, 0, 0.4222], ["O", "4i", 0.2672, 0, 0.2006], ["O", "4i", 0.3152, 0, 0.9727], ["O", "4i", 0.3342, 0, 0.7575], ["O", "4i", 0.372, 0, 0.5376], ["O", "4i", 0.4092, 0, 0.3177], ["O", "4i", 0.4571, 0, 0.1236]], "relaxed_in": "r²SCAN", "starting_structure": "a measured one from the Crystallography Open Database"}, "ground_state": {"method": "r²SCAN", "program": "dft", "energy_above_hull_meV_per_atom": 1, "magnetic_order": "none"}, "notes_on_the_results": {"notes": ["Electrons, whose edge lies at the zone-boundary point k = (1, 0, 0): 0.98 mₑ along b, 59 along c and 2100 normal to the bc plane, with a harmonic mean of 2.90. Their density-of-states mass, with all bands and valleys, is 5.32 mₑ. At the edge's own wavevector, the next band lies 0.12 eV higher. Among the states within 0.1 eV of the edge, that vertical distance falls to about 0.06 eV.", "HSE06 puts the valence top at zone-boundary point k = (0.5, 0.5, 0), so the holes' masses may differ from these."]}, "run_times": {"this_property": ["r²SCAN single point with band energies, 5 runs (30 atoms, 24 k-points): from 19 s (bands at 43 k-points) to 86 s (bands at 279 k-points) on 16 vCPUs (AMD EPYC), summing to 4.8 min.", "r²SCAN single point with band energies (30 atoms, 24 k-points, bands at 1 k-point): 14 s on 4 vCPUs (AMD EPYC).", "BoltzTraP2, band interpolation and Boltzmann transport (30 atoms, 11 bands, 538 irreducible k-points): 6 s on 4 vCPUs (Intel Xeon).", "Together these used 78 vCPU-minutes."]}}